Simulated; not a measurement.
{"formula": "Sc2ZrFe9", "space_group": "R-3m", "property": "relaxed structure and formation energy", "method": {"name": "r²SCAN", "program": "dft", "known_error": "On magnetic metals in our tests, it missed measured formation enthalpies by 0.08 eV per atom and volumes by 2% on average. Its competing phases and elements may have used any of our builds. Put on one zero, their energies agreed within 0.13 meV per atom in nine of ten, but about one magnetic run in fifty ended in another state."}, "notes": ["A learned potential took the relaxation's first steps, and DFT finished it. No distortion of lower symmetry was looked for, except any that an order of spins or orbitals brings, so the crystal may be unstable against one.", "The hull is built from a list of measured and predicted phases of these elements, in the same method. Most of those were relaxed by a learned potential and then loosely by DFT, which in a few left the potential's cell as it was.", "In our tests the cohesive energies of 22 transition metals missed by 0.4 eV per atom on average, and a compound carries its elements' errors in proportion.", "The states at the Fermi level are averaged over about 0.1 eV.", "A label such as Fe1 counts that element's sites, in the structure's order.", "The formation energy is relative to hcp Sc (ferromagnetic in r²SCAN, unlike the real metal; the moments lower that metal by about 40 meV per Sc atom), ω-Zr (lower in r²SCAN than its usual form) and ferromagnetic bcc Fe.", "Our list of phases has no other structure of this formula, so none was compared.", "r²SCAN puts the magnetic metals Cr, Fe and Co too low in energy beside many of their compounds, so one that has been made can seem unstable, most of all where that element is among its competing phases. In our tests, the formation energies of CoSb, Co₂P, Zr₂Co, HfCo₂, FeGe, FeSi and Cr₃Si lay about 0.1 to 0.2 eV per atom above measured ones, but those of Pt's alloys with Cr or Fe (CrPt₃, FePt, FePt₃ and Fe₃Pt) lay about as far below.", "r²SCAN can give a metal moments that are too large, or that the real one lacks, and can choose the wrong order."], "values": {"formation_energy_eV_per_atom": -0.103, "energy_above_hull_meV_per_atom": 46, "cohesive_energy_eV_per_atom": 4.75, "band_gap_eV": 0.0, "states_at_fermi_level_per_eV_per_atom": 0.54, "unenhanced_sommerfeld_coefficient_mJ_per_K2_per_mol_of_atoms": 1.28, "density_g_per_cm3": 6.67, "volume_Å3_per_atom": 14.19, "magnetic_order": "ferrimagnetic", "kind_of_order_is_decided_in_this_method": true, "net_moment_μB_per_formula_unit": 18.23, "dimensions_of_bonding": 3, "is_polar": false, "nearest_neighbours_Å": {"Fe–Fe": 2.44, "Zr–Fe": 2.86, "Sc–Fe": 2.87}, "neighbours": {"Sc": "12 Fe (6 at 2.87, 3 at 2.92 and 3 at 2.94 Å), 3 Sc at 3.08 Å and 1 Zr at 3.44 Å", "Zr": "18 Fe (6 at 2.86 and 12 at 3.18 Å) and 2 Sc at 3.44 Å", "Fe1": "6 Fe at 2.47 Å and 6 Sc at 2.92 Å [icosahedron]", "Fe2": "9 Fe (3 at 2.44, 3 at 2.46 and 3 at 2.86 Å) and 3 Zr at 2.86 Å", "Fe3": "7 Fe at 2.44 to 2.49 Å, 3 Sc (2 at 2.87 and 1 at 2.94 Å) and 2 Zr at 3.18 Å [icosahedron]"}, "lowest_mixture_of_other_formulas": [{"formula": "Sc3ZrFe8", "space_group": "R3m", "share_of_atoms": 0.5, "formation_energy_eV_per_atom": -0.193, "structure_is_from": "Alexandria"}, {"formula": "ScZrFe4", "space_group": "F-43m", "share_of_atoms": 0.25, "formation_energy_eV_per_atom": -0.211, "structure_is_from": "the Materials Project"}, {"formula": "Fe", "share_of_atoms": 0.25}], "energy_above_that_mixture_meV_per_atom": 46}, "structure": {"cell": {"a": 4.96, "c": 23.985}, "sites": [["Sc", "6c", 0, 0, 0.1433], ["Zr", "3a", 0, 0, 0], ["Fe", "3b", 0, 0, 0.5], ["Fe", "6c", 0, 0, 0.3329], ["Fe", "18h", 0.1663, 0.8337, 0.2504]], "relaxed_in": "r²SCAN", "before_relaxation": {"source": "a calculated one from the Alexandria database", "space_group": "R-3m", "cell": {"a": 4.893, "c": 23.796}, "sites": [["Sc", "6c", 0, 0, 0.1426], ["Zr", "3a", 0, 0, 0], ["Fe", "3b", 0, 0, 0.5], ["Fe", "6c", 0, 0, 0.3331], ["Fe", "18h", 0.1654, 0.8346, 0.2497]]}}, "run_times": {"relaxation_and_ground_state": ["The learned potential PET-OMat, first guess at the structure, which DFT may not use (12 atoms): 8 s on 4 vCPUs (AMD EPYC).", "r²SCAN single point, 2 runs (12 atoms, spin-polarised): 32 s (64 k-points) and 42 s (256 k-points, light settings) on 4 vCPUs (AMD EPYC).", "r²SCAN relaxation, 3 runs (spin-polarised, 6 steps): from 17 s (12 atoms, 256 k-points) to 38 s (24 atoms, 128 k-points) on 16 vCPUs (AMD EPYC), summing to 73 s.", "r²SCAN single point, 8 runs (12 atoms, 256 k-points, light settings): from 11 s to 36 s (spin-polarised) on 4 vCPUs (AMD EPYC), summing to 3.3 min.", "r²SCAN single point, 9 runs (spin-polarised): from 11 s (12 atoms, 500 k-points) to 40 s (24 atoms, 256 k-points) on 16 vCPUs (AMD EPYC), summing to 3.4 min.", "r²SCAN single point with band energies (12 atoms, 500 k-points, bands at 150 k-points, spin-polarised): 24 s on 16 vCPUs (AMD EPYC).", "Together these used 98 vCPU-minutes."]}}